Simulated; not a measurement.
{"material": "amorphous Ti₆₃Al₂₀La₁₇ oxide", "nominal_atomic_percent": {"Al": 7.1, "La": 6.04, "O": 64.48, "Ti": 22.38}, "how_its_cells_were_made": "The learned potential PET-MAD-S 1.6 cooled 6 melts of about 100 atoms (starting temperature 2800 to 3500 K) at 62 to 78 K/ps, with its pressure corrected to DFT's, to 45% of their starting temperature, and then to 300 K in a few ps. VASP, in r²SCAN+rVV10 without spin, then relaxed each glass's atoms and volume at 0 K. Springs kept the hot anions from pairing. So fast a quench leaves more disorder than a real glass has, and the composition may really crystallise or unmix.", "cells": 6, "density": {"method": "The volume that VASP's r²SCAN+rVV10 gave after the learned potential's quench.", "known_error": "It was 4% from the measured density (root mean square) in 45 oxide glasses and dense films.", "g_per_cm3": 4.36}, "thermal_conductivity": {"method": "Calculated by the harmonic theory of Allen and Feldman, in r²SCAN+rVV10 without spin, by our plane-wave PAW DFT code. That relaxed each cell's atoms again at its volume, to 0.003 eV/Å, and found its force constants by perturbation theory, at 500 eV and Γ. They were interpolated to 4×4×4 wavevectors, with the long-ranged forces of the Born charges. A mode's diffusivity sums its couplings to the others by the heat flux, and we gave that sum's delta function a Gaussian's standard deviation of 1.2 to 1.3 meV, which is four spacings of the lower half of the modes. The modes have Bose–Einstein statistics, and the structure is frozen at every temperature. Anharmonicity, the long free paths of sound waves, any electrons' heat and a film's interfaces are left out.", "known_error": "It usually reads low, and it failed its check on films. For about 55 bulk oxide glasses at room temperature, it gave a median 0.8 of the measured value, and 0.65 to 1.1 for eight in ten. About a quarter of those were measured as diffusivities, which we multiplied by our own heat capacities. For 19 oxide and nitride films the median was 0.8 too, but that range was 0.5 to 1.6, and it predicted the changes between one laboratory's films no better than assuming none. In–Zn and In–Ga–Zn oxides read 0.45 to 0.75, and no oxide of Hf or Zr could be checked. Other temperatures are nearly unchecked, and the cold values can be much lower still, as Si₃N₄'s was at 100 K.", "numerical_tests": "In tests on three to fourteen oxide cells each, other k-points, a higher cutoff or HSE06 moved the value at 300 K by under 2%. Twice the atoms moved Al₂O₃'s by 2%, and SiO₂'s by −1 ± 8%. VASP's force constants, with our own sum, agreed within 3% in two cells.", "cautions": ["Some of these results are doubtful; see the notes after them."], "at_300_k_w_per_m_k": 1.05, "its_standard_error_over_the_cells": 0.01, "by_cell_at_300_k_w_per_m_k": {"1": 1.04, "2": 1.1, "3": 1.05, "4": 1.02, "5": 1.07, "6": 1.03}, "thermal_diffusivity_at_300_k_mm2_per_s": 0.418, "by_temperature_w_per_m_k": {"100 K": 0.464, "150 K": 0.684, "200 K": 0.848, "250 K": 0.966, "300 K": 1.05, "400 K": 1.16, "500 K": 1.22, "600 K": 1.26}, "notes_on_the_results": {"cautions": ["In cells 2 and 3, some interpolated modes away from Γ are imaginary, and are left out.", "In cell 2, halving or doubling the Gaussian changes the value at 100 K by 10%."]}}, "minimum_thermal_conductivity": {"method": "Cahill and Pohl's formula, for comparison, with the speeds of sound from Voigt's averages of VASP's r²SCAN+rVV10 elastic constants. For those a learned potential proposed how the ions follow a strain.", "known_error": "For about 75 oxides and nitrides, the value at 300 K was a median 1.0 times the measured one, and 0.7 to 1.6 for eight in ten. Such cells' Young's moduli average about a fifth under the measured ones, so the speeds are probably a tenth low.", "longitudinal_and_transverse_speeds_km_per_s": [6.4, 3.3], "at_300_k_w_per_m_k": 1.2, "at_high_temperature_w_per_m_k": 1.4}, "thermodynamics": {"method": "Our harmonic sums over the same r²SCAN+rVV10 modes of our DFT code, at constant volume.", "known_error": "They weren't checked against measurements. They leave out anharmonicity, expansion, the glass transition and the configurational entropy.", "heat_capacity_j_per_g_k": {"100 K": 0.213, "150 K": 0.34, "200 K": 0.442, "250 K": 0.52, "300 K": 0.578, "400 K": 0.654, "500 K": 0.697, "600 K": 0.724}, "vibrational_entropy_at_300_k_j_per_k_and_mole_of_atoms": 17.6, "zero_point_energy_mev_per_atom": 74.4}, "vibrations": {"method": "Our sums over the same harmonic r²SCAN+rVV10 modes and Allen–Feldman diffusivities of our DFT code, with the cells pooled. A participation ratio is 1 where all atoms share a mode's energy equally.", "known_error": "They weren't checked against measurements. In four cells of various glasses, VASP's wavenumbers agreed within about 5 cm⁻¹ (root mean square). So small a cell describes the lowest band poorly, and overstates a localised mode's participation ratio.", "columns": ["per cent of the modes", "their mean diffusivity in mm²/s", "per cent of the conductivity at 300 K", "their mean participation ratio at Γ", "per cent of the infrared intensity at Γ, by the Born charges of every cell"], "by_wavenumber_per_cm": {"0 to 100": [6.4, 0.692, 14.5, 0.17, 1.3], "100 to 200": [15.4, 0.474, 22.9, 0.38, 6.4], "200 to 300": [17.0, 0.431, 21.4, 0.47, 11.3], "300 to 400": [16.1, 0.395, 16.6, 0.46, 20.0], "400 to 500": [13.5, 0.348, 10.7, 0.42, 17.4], "500 to 600": [11.0, 0.294, 6.2, 0.36, 19.3], "600 to 700": [8.4, 0.301, 3.9, 0.32, 11.9], "700 to 800": [6.2, 0.299, 2.3, 0.27, 7.4], "800 to 900": [5.0, 0.256, 1.3, 0.19, 3.9], "900 to 1000": [0.9, 0.18, 0.1, 0.06, 1.0], "1000 to 1100": [0.1, 0.072, 0.0, 0.02, 0.2]}}, "dielectric_response": {"method": "Perturbation theory in r²SCAN+rVV10 by our DFT code, on a shifted 2×2×2 mesh, with the ions' part from the harmonic modes at Γ. One soft mode can dominate that part in a cell, so these are medians over every cell.", "known_error": "These weren't themselves checked against measurements. In 356 oxide cells both constants were a median 2% above those of a method in VASP, whose static constant erred by about 25% against measured oxides. That one was 1.6 to 1.8 times too high for five of nine films with much La or Zr, and only 0.4 to 0.6 of the four highest measured constants, those of Nb₂O₅, SrTa₂O₆, LaLuO₃ and a bismuth borate.", "electronic_dielectric_constant": 4.71, "static_dielectric_constant": 24.9, "mean_born_charges_e": {"Al": 3.18, "La": 4.44, "O": -2.45, "Ti": 4.88}}, "run_times": ["r²SCAN+rVV10 relaxation, perturbation theory with a field and Allen–Feldman sums in our DFT code, 6 runs (96 to 104 atoms): 406 to 614 s each on 16 vCPUs (AMD EPYC)."]}